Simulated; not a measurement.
{"formula": "V12W3Mo", "space_group": "P4/mmm", "property": "orbital make-up of the electronic states", "method": {"name": "r²SCAN, with Löwdin's projections of the states", "program": "our DFT code", "known_error": "In our tests on 61 crystals, our DFT code and VASP agreed within 0.05 eV on a centre and 1 point on a share nine times in ten, but another choice of orbitals often changes a share by 10 to 60% of itself, and typically moves a centre by 0.1 eV, or by 0.3 for an early metal's d and 0.7 for a metal's p."}, "notes": ["Our DFT code projects the states on free atoms' orbitals, made orthogonal by Löwdin's method, and our own script averages over energy, so counts and shares are approximate.", "A shell's centre is the mean energy of the middle 80% of its filled states, over all its element's atoms, and its marks are the means around their 10% and 90% points. Its count includes its share of the bonds, so a formally empty shell has one too.", "Energies are from the Fermi level, and states are counted down to −17 eV. A shell may have gaps between its marks, so its centre is a mean and needn't be a level. Weight in a distant band can pull a mark far out, and the centre too.", "Densities of states are of both spins, and are converged to about 5%, except beside narrow peaks and in dips. Those at the Fermi level are averaged over about 0.1 eV, so beside a steep edge they take in its tail.", "The rest of the states lies in shells that aren't named, such as most elements' outer s, or in no orbital, as between the atoms. Most metals' empty p shells aren't projected on, so their neighbours' counts and shares take in part of that weight.", "These states are calculated without spin–orbit coupling, which would split W 5d.", "The remaining notes are on the crystal's structure and ground state.", "r²SCAN can give a metal moments that are too large, or that the real one lacks, and can choose the wrong order."], "caution": "The crystal's structure or ground state is in some doubt; see the notes after the results.", "values": {"filled_shells": {"V 3d": {"electrons_per_atom": 3.9, "centre_eV": -1.45, "lower_mark_eV": -3.3, "upper_mark_eV": -0.3}, "W 5d": {"electrons_per_atom": 5.1, "centre_eV": -2.22, "lower_mark_eV": -3.8, "upper_mark_eV": -0.7}, "Mo 4d": {"electrons_per_atom": 5.5, "centre_eV": -2.17, "lower_mark_eV": -3.7, "upper_mark_eV": -0.7}}, "states_at_the_fermi_level_per_eV_per_atom": 1.2, "mean_states_per_eV_per_atom_in_ranges_from_the_fermi_level": {"−1.5 to 0 eV": 1.53, "−0.3 to 0 eV": 1.45, "0 to 0.3 eV": 1.0, "0 to 1.5 eV": 0.67}, "shares_at_the_fermi_level_percent": {"V 3d": 76, "W 5d": 7, "Mo 4d": 2, "the rest": 14}, "states_at_the_fermi_level_per_eV_per_atom_of_its_element": {"V 3d": 1.22, "W 5d": 0.48, "Mo 4d": 0.47}}, "structure": {"cell": {"a": 4.286, "c": 12.144}, "sites": [["V", "1a", 0, 0, 0], ["V", "1b", 0, 0, 0.5], ["V", "2g", 0, 0, 0.2513], ["V", "4i", 0, 0.5, 0.1259], ["V", "4i", 0, 0.5, 0.3751], ["W", "1c", 0.5, 0.5, 0], ["W", "2h", 0.5, 0.5, 0.2496], ["Mo", "1d", 0.5, 0.5, 0.5]], "relaxed_in": "r²SCAN", "starting_structure": "a calculated one from the Alexandria database"}, "ground_state": {"method": "r²SCAN", "program": "our DFT code", "energy_above_hull_meV_per_atom": 15, "magnetic_order": "ferromagnetic", "kind_of_order_is_decided_in_this_method": false}, "notes_on_the_results": {"notes": ["Within 1.5 eV of the Fermi level the density of states, per eV and atom and averaged over about 0.1 eV, is highest (1.73) at −0.65 eV. It stays above half of that from −2.12 to +0.28 eV, which reaches beyond those 1.5 eV. Within 1.5 eV of the Fermi level it is lowest (0.43) at +0.85 eV.", "The remaining notes are on the crystal's structure and ground state.", "The magnetic order is undecided, since the lowest states are too close to rank with confidence."]}, "run_times": {"this_property": ["Our DFT code, r²SCAN single point with density of states, 2 runs (16 atoms, 1,350-point k-mesh for the density of states, spin-polarised): 47 s (192 k-points) and 1.9 min (845 k-points) on 16 vCPUs (AMD EPYC)."]}}